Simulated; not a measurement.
{"material": "amorphous SiO₂/largely crystalline HfO₂ with an oxide layer of 75% Sr and 25% Ta", "family": "dipole layers between amorphous silica and largely crystalline hafnia", "design": {"dopant": "Sr", "codopant": "Ta", "share": 25}, "added_cations_1e14_per_cm2": {"Sr": 5.44, "Ta": 1.81}, "method": "Learned potentials made this structure. NEP89 quenched the two films, and PET-MAD relaxed them, and then, with every mass set to 25 u, melted the middle of the stack at 5000 K, held it at 3200 K for 4.5 ps, cooled it to 1400 K in 9 ps and then to 100 K, and relaxed it. r²SCAN at 500 eV (PAW, Γ point, dipole correction) then relaxed it for up to 12 steps, towards 0.12 eV/Å. Atoms tagged 0 stayed where the potentials put them, and those tagged 2 moved as one body. The undoped stacks' and crystalline oxides' values were calculated beforehand in the DFT code, with the same PAW files. A threshold shift is the vacuum step of a blank, which is the same stack with a layer of HfO₂, less this stack's.", "check_against_measurements": "This method missed its check: for six elements, differences between mean shifts were 0.32 V off, where 0.25 was allowed and predicting no change gives 0.44. That supports a large change's direction, and not its size. The other quantities are unchecked. Measured with Sr alone, in other stacks: the most negative of five caps of unknown dose (Kirsch et al., Applied Physics Letters, 2008), whose shifts were 0.25 to 0.6 V in size (Sivasubramani et al., VLSI Symposium 2007).", "limits": "There is no silicon channel, gate metal or fixed charge, and the layer was put at the interface by hand. The potentials have no explicit long-range electrostatics. PET-MAD's energies favour large dipoles more than r²SCAN's do, so it probably exaggerates differences between layers. The slab's free faces can set its gap. The melt's height is fixed by an assumed volume for each oxide, which the added thickness mostly repeats.", "note": "This is one small glass. Its step scatters from glass to glass by 0.6 to 1.2 V, depending on the layer, so only the mean of many is a prediction. A state's shares are as the DFT code divides it among the atoms, and another division would give other shares.", "zero_of_the_shifts": "The blank only adds HfO₂ to HfO₂, which should shift nothing, yet its vacuum step lies 0.26 ± 0.05 V from that of the stack with no layer, for an unknown cause. So the zero of these shifts is unsure by about that much, and those from the blank were mostly more negative than the measured ones.", "threshold_shift_of_all_cells_V": {"mean": -0.908, "standard_error": 0.078, "cells": 128, "mean_from_the_stack_with_no_layer": -0.643}, "r2SCAN": {"vacuum_step_hafnia_less_silica_eV": 0.395, "slab_gap_eV": 3.329, "highest_filled_state_shares": {"Si": 0.0, "O": 0.95, "Hf": 0.04, "Sr": 0.0, "Ta": 0.0}, "lowest_empty_state_shares": {"Si": 0.37, "O": 0.61, "Hf": 0.0, "Sr": 0.01, "Ta": 0.0}, "threshold_shift_V": -1.868, "largest_force_left_eV_per_angstrom": 0.114, "dopants": {"Sr": {"effective_coordination_number": 4.91, "oxygen_bond_angstrom": 2.485, "share_of_its_oxygens_on_Si": 0.48, "share_of_its_oxygens_on_Hf": 0.56}, "Ta": {"effective_coordination_number": 5.36, "oxygen_bond_angstrom": 1.952, "share_of_its_oxygens_on_Si": 0.09, "share_of_its_oxygens_on_Hf": 0.91}}, "Si_O_Si_bridges": 44, "oxygens_on_one_Si": 8, "O_O_bonds": 0}, "structure_from_the_learned_potentials": {"cell_angstrom": [10.5, 10.5, 29.0], "elements": "Si Si O O O O O Si O O Si O O O Si O O O Si O O Si Si O O O O Si O O O O Si O Si O Si O Si O O O O O Si O Si Si Si O O Si Si O O O O O O Si O O O O O Si O Si Si O Si O O O O Hf O Hf Hf Hf O O O O O O Hf Hf Hf O O O Hf Hf Hf O O O O O Hf O O O O Hf Hf O O Hf O Hf O O O Hf Hf O O O Hf Hf O O Hf O Hf Hf O Hf O Hf O O O O O O O O O O O O O Sr Sr Sr O O Ta O O Sr O O O Sr Ta O O O Sr", "tags": "0001110101000000110010010001101100011110110111111000000001011011000101102221221221121121121221121121222211112222121212121211112221221111111122221111111111111111111", "positions_angstrom": [[7.484, 8.54, 6.063], [7.099, 0.85, 6.051], [1.597, 6.34, 5.72], [9.31, 1.138, 13.838], [3.873, 4.743, 12.407], [0.776, 0.992, 11.971], [4.735, 9.194, 8.729], [3.053, 8.67, 11.676], [6.748, 2.186, 5.185], [8.627, 1.036, 11.29], [2.865, 2.581, 6.188], [6.34, 3.605, 7.295], [8.898, 7.745, 6.109], [1.711, 3.65, 5.751], [1.023, 4.974, 6.362], [5.766, 0.5, 6.951], [1.534, 5.79, 13.139], [8.78, 6.738, 10.332], [5.43, 6.338, 5.826], [4.28, 2.982, 5.548], [5.734, 2.803, 12.156], [6.027, 9.98, 8.201], [9.657, 0.68, 7.881], [7.259, 6.783, 12.475], [5.428, 6.012, 7.441], [2.886, 7.628, 7.677], [1.308, 4.886, 7.964], [3.005, 5.312, 13.73], [0.855, 6.419, 10.625], [9.919, 5.189, 6.17], [6.795, 0.084, 9.525], [9.808, 7.257, 12.658], [6.574, 5.019, 8.078], [10.076, 2.051, 8.676], [5.82, 3.424, 5.754], [1.539, 3.26, 9.87], [2.368, 1.0, 11.699], [3.09, 2.264, 12.403], [0.831, 6.896, 12.211], [6.456, 7.503, 5.396], [2.785, 1.086, 10.093], [9.747, 4.616, 9.441], [7.07, 8.876, 7.611], [1.653, 8.254, 12.403], [4.258, 3.244, 11.846], [6.34, 4.965, 9.633], [8.439, 7.508, 11.739], [9.797, 1.66, 12.347], [8.23, 10.323, 10.298], [3.097, 2.569, 7.787], [2.08, 8.963, 5.591], [1.762, 10.338, 6.422], [2.645, 7.499, 6.073], [8.332, 1.097, 7.071], [2.472, 10.2, 7.865], [7.482, 9.965, 5.251], [10.321, 6.966, 8.121], [2.607, 8.632, 10.06], [4.007, 6.961, 5.383], [10.115, 6.232, 9.589], [4.258, 7.682, 11.826], [2.395, 1.121, 5.667], [9.338, 10.147, 9.088], [4.052, 3.402, 10.182], [0.201, 0.15, 6.751], [9.241, 6.435, 7.0], [7.943, 5.784, 7.691], [0.333, 3.571, 8.882], [3.154, 8.936, 8.599], [3.199, 10.205, 12.194], [2.917, 2.538, 9.401], [5.884, 4.93, 5.098], [5.627, 4.141, 21.885], [5.629, 7.642, 21.878], [8.154, 0.648, 22.079], [0.038, 7.644, 19.702], [8.151, 7.646, 22.076], [4.37, 0.641, 23.462], [5.491, 0.634, 19.761], [9.62, 4.144, 23.474], [2.9, 7.638, 22.069], [3.814, 6.35, 14.567], [9.173, 4.166, 17.956], [0.38, 0.654, 21.881], [1.568, 9.396, 20.287], [9.389, 7.343, 18.069], [4.372, 4.139, 23.468], [8.369, 4.25, 15.749], [9.78, 0.985, 15.881], [5.66, 2.393, 23.842], [3.715, 4.142, 18.27], [0.376, 4.142, 21.891], [9.62, 7.645, 23.463], [7.944, 5.921, 18.482], [0.054, 4.111, 19.669], [3.221, 2.387, 23.897], [9.573, 9.413, 19.827], [1.234, 3.531, 17.98], [0.412, 9.396, 23.825], [8.105, 2.241, 16.151], [1.788, 9.392, 22.358], [0.378, 7.64, 21.88], [2.904, 0.645, 22.072], [3.221, 9.389, 23.883], [6.604, 7.446, 18.202], [0.041, 0.647, 19.729], [5.314, 4.182, 19.739], [6.659, 4.119, 18.212], [8.47, 5.9, 23.896], [9.624, 0.646, 23.466], [5.631, 0.652, 21.883], [1.784, 2.392, 22.371], [7.818, 6.016, 16.321], [5.66, 9.393, 23.83], [3.942, 0.517, 18.242], [7.036, 5.894, 22.367], [2.799, 2.285, 18.679], [8.152, 4.145, 22.088], [4.271, 2.372, 20.025], [3.222, 5.894, 23.894], [5.45, 7.692, 19.766], [7.039, 9.396, 22.366], [1.526, 2.412, 20.235], [3.918, 7.882, 18.201], [7.941, 2.414, 18.492], [6.774, 2.404, 20.234], [4.369, 7.639, 23.457], [1.784, 5.889, 22.37], [8.473, 9.395, 23.894], [2.822, 6.106, 18.432], [0.41, 5.896, 23.842], [7.036, 2.396, 22.373], [9.465, 5.802, 19.998], [7.196, 4.19, 14.222], [9.436, 2.444, 19.989], [6.674, 9.42, 20.205], [6.761, 5.87, 20.234], [1.543, 0.499, 18.35], [6.653, 0.892, 18.163], [1.485, 7.967, 18.233], [8.472, 2.394, 23.901], [5.66, 5.893, 23.834], [0.412, 2.391, 23.845], [2.9, 4.141, 22.085], [4.156, 9.419, 20.148], [6.1, 6.525, 14.524], [6.884, 1.793, 13.922], [0.042, 7.38, 15.968], [0.946, 2.087, 15.824], [4.278, 5.971, 19.902], [1.267, 3.977, 16.008], [10.24, 4.684, 15.21], [9.603, 9.58, 15.938], [8.024, 9.378, 17.922], [1.516, 5.831, 19.96], [8.184, 9.041, 11.285], [1.789, 5.71, 16.719], [4.225, 6.071, 10.102], [2.809, 9.45, 18.8], [9.638, 3.216, 12.222], [9.434, 1.002, 17.967], [2.605, 4.015, 14.68], [7.673, 4.395, 11.626]]}, "structure_after_r2SCAN": {"cell_angstrom": [10.5, 10.5, 29.0], "elements": "Si Si O O O O O Si O O Si O O O Si O O O Si O O Si Si O O O O Si O O O O Si O Si O Si O Si O O O O O Si O Si Si Si O O Si Si O O O O O O Si O O O O O Si O Si Si O Si O O O O Hf O Hf Hf Hf O O O O O O Hf Hf Hf O O O Hf Hf Hf O O O O O Hf O O O O Hf Hf O O Hf O Hf O O O Hf Hf O O O Hf Hf O O Hf O Hf Hf O Hf O Hf O O O O O O O O O O O O O Sr Sr Sr O O Ta O O Sr O O O Sr Ta O O O Sr", "tags": "0001110101000000110010010001101100011110110111111000000001011011000101102221221221121121121221121121222211112222121212121211112221221111111122221111111111111111111", "positions_angstrom": [[7.484, 8.54, 6.063], [7.099, 0.85, 6.051], [1.597, 6.34, 5.72], [9.297, 1.185, 13.682], [3.974, 4.729, 12.337], [0.797, 0.94, 11.892], [4.735, 9.194, 8.729], [3.095, 8.66, 11.657], [6.748, 2.186, 5.185], [8.642, 1.05, 11.19], [2.865, 2.581, 6.188], [6.34, 3.605, 7.295], [8.898, 7.745, 6.109], [1.711, 3.65, 5.751], [1.023, 4.974, 6.362], [5.766, 0.5, 6.951], [1.575, 5.688, 13.044], [8.811, 6.748, 10.314], [5.43, 6.338, 5.826], [4.28, 2.982, 5.548], [5.764, 2.704, 12.035], [6.027, 9.98, 8.201], [9.657, 0.68, 7.881], [7.312, 6.753, 12.467], [5.428, 6.012, 7.441], [2.886, 7.628, 7.677], [1.308, 4.886, 7.964], [3.053, 5.244, 13.656], [0.895, 6.405, 10.578], [9.919, 5.189, 6.17], [6.8, 0.064, 9.521], [9.872, 7.23, 12.622], [6.574, 5.019, 8.078], [10.076, 2.051, 8.676], [5.82, 3.424, 5.754], [1.55, 3.252, 9.872], [2.39, 0.984, 11.658], [3.104, 2.265, 12.333], [0.89, 6.845, 12.169], [6.456, 7.503, 5.396], [2.816, 1.072, 10.057], [9.744, 4.618, 9.41], [7.07, 8.876, 7.611], [1.733, 8.181, 12.408], [4.303, 3.212, 11.78], [6.356, 4.965, 9.63], [8.481, 7.492, 11.734], [9.834, 1.673, 12.216], [8.244, 10.297, 10.272], [3.097, 2.569, 7.787], [2.08, 8.963, 5.591], [1.762, 10.338, 6.422], [2.645, 7.499, 6.073], [8.332, 1.097, 7.071], [2.472, 10.2, 7.865], [7.482, 9.965, 5.251], [10.321, 6.966, 8.121], [2.6, 8.636, 10.056], [4.007, 6.961, 5.383], [10.134, 6.222, 9.576], [4.343, 7.726, 11.755], [2.395, 1.121, 5.667], [9.343, 10.112, 9.055], [4.071, 3.403, 10.128], [0.201, 0.15, 6.751], [9.241, 6.435, 7.0], [7.943, 5.784, 7.691], [0.337, 3.563, 8.899], [3.154, 8.936, 8.599], [3.212, 10.194, 12.177], [2.923, 2.534, 9.392], [5.884, 4.93, 5.098], [5.549, 3.951, 21.581], [5.552, 7.452, 21.574], [8.077, 0.458, 21.775], [-0.005, 7.459, 19.428], [8.074, 7.456, 21.772], [4.293, 0.451, 23.158], [5.421, 0.441, 19.454], [9.543, 3.954, 23.17], [2.823, 7.448, 21.765], [3.801, 6.338, 14.475], [9.123, 3.99, 17.687], [0.302, 0.464, 21.576], [1.511, 9.202, 19.979], [9.338, 7.182, 17.812], [4.294, 3.949, 23.163], [8.409, 4.072, 15.543], [9.814, 0.823, 15.682], [5.583, 2.203, 23.538], [3.665, 3.94, 17.939], [0.298, 3.951, 21.587], [9.543, 7.454, 23.159], [7.912, 5.747, 18.218], [-0.017, 3.926, 19.41], [3.143, 2.197, 23.592], [9.524, 9.232, 19.55], [1.176, 3.377, 17.721], [0.334, 9.206, 23.521], [8.103, 2.07, 15.937], [1.711, 9.202, 22.054], [0.301, 7.45, 21.576], [2.827, 0.454, 21.767], [3.144, 9.199, 23.579], [6.547, 7.244, 17.88], [-0.011, 0.464, 19.454], [5.253, 3.982, 19.423], [6.613, 3.943, 17.892], [8.393, 5.709, 23.591], [9.546, 0.455, 23.161], [5.554, 0.461, 21.579], [1.707, 2.201, 22.066], [7.925, 5.876, 16.05], [5.582, 9.202, 23.525], [3.884, 0.321, 17.929], [6.959, 5.704, 22.063], [2.734, 2.084, 18.376], [8.074, 3.955, 21.784], [4.196, 2.18, 19.712], [3.144, 5.704, 23.589], [5.388, 7.491, 19.455], [6.962, 9.206, 22.062], [1.462, 2.206, 19.927], [3.866, 7.677, 17.908], [7.879, 2.227, 18.215], [6.689, 2.225, 19.923], [4.292, 7.449, 23.153], [1.706, 5.699, 22.066], [8.396, 9.205, 23.59], [2.762, 5.912, 18.148], [0.333, 5.706, 23.537], [6.959, 2.205, 22.068], [9.399, 5.621, 19.733], [7.182, 4.03, 14.048], [9.368, 2.259, 19.707], [6.601, 9.223, 19.882], [6.688, 5.686, 19.926], [1.476, 0.295, 18.042], [6.597, 0.702, 17.864], [1.434, 7.774, 17.937], [8.395, 2.204, 23.597], [5.582, 5.703, 23.53], [0.335, 2.201, 23.54], [2.823, 3.95, 21.781], [4.087, 9.226, 19.847], [6.107, 6.369, 14.476], [6.813, 1.637, 13.842], [-0.029, 7.205, 15.716], [1.027, 1.871, 15.591], [4.209, 5.764, 19.598], [1.297, 3.778, 15.763], [10.264, 4.414, 14.926], [9.544, 9.435, 15.613], [7.973, 9.192, 17.675], [1.451, 5.647, 19.665], [8.216, 9.033, 11.285], [1.713, 5.546, 16.428], [4.265, 6.075, 10.096], [2.75, 9.251, 18.5], [9.78, 3.221, 11.985], [9.382, 0.804, 17.706], [2.732, 3.886, 14.525], [7.713, 4.328, 11.584]]}, "run_times": ["melt and quench of 2 cells with the learned potential PET-MAD, 64 runs (163 atoms): 2,571 to 5,003 s each on 4 vCPUs (AMD EPYC, Intel Xeon).", "r²SCAN relaxation, 128 runs (163 atoms): 130 to 856 s each on 16 vCPUs (AMD EPYC, Intel Xeon).", "HSE06 single point, 4 runs (163 atoms): 419 to 709 s each on 16 vCPUs (AMD EPYC, Intel Xeon)."]}